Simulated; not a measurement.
{"formula": "NaCN2H", "space_group": "Pbcm", "property": "refractive index and optical absorption", "method": {"name": "r²SCAN by independent particles, moved to HSE06's gap, without excitons, local fields, phonons or spin–orbit coupling", "program": "dft", "known_error": "In our tests on 54 crystals with direct gaps over 1.2 eV, it missed the refractive index measured below the gap by 3% on average, while Abbe numbers were about a quarter too high, and absorption near the edge was often only half the measured."}, "notes": ["Local fields, which are strong in a molecule or a molecular ion, would lower the index most along its bonds, and can halve the birefringence.", "The remaining notes are on the crystal's structure and ground state.", "The gap in r²SCAN is typically 20 to 30% too narrow, by our tests."], "structure": {"cell": {"a": 3.461, "b": 10.395, "c": 6.424}, "sites": [["Na", "4c", 0.2326, 0.25, 0], ["C", "4d", 0.1964, 0.5494, 0.25], ["N", "4d", 0.119, 0.4299, 0.25], ["N", "4d", 0.2946, 0.6593, 0.25], ["H", "4d", 0.1712, 0.9133, 0.25]], "relaxed_in": "r²SCAN", "starting_structure": "a measured one from the Crystallography Open Database"}, "values": {"refractive_index_at_long_wavelengths": 1.66, "electronic_permittivity": 2.75, "refractive_index_at_589_nm": 1.68, "refractive_index_at_589_nm_by_polarisation": {"along a": 1.55, "along b": 1.98, "along c": 1.48}, "birefringence_at_long_wavelengths": 0.47, "birefringence_at_589_nm": 0.5, "abbe_number": 41, "onset_of_direct_absorption_at_1_per_μm_eV": 6.56, "onset_above_band_gap_eV": 1.0, "onset_of_direct_absorption_at_10_per_μm_eV": 7.05, "direct_absorption_at_589_nm_per_μm": 0, "efficiency_of_an_ideal_solar_cell_0.5_μm_thick_by_direct_absorption_percent": 0.0}, "ground_state": {"method": "r²SCAN", "program": "dft", "energy_above_hull_meV_per_atom": 41, "magnetic_order": "none"}, "notes_on_the_results": {"notes": ["Every transition is moved up by 0.88 eV, which makes the least direct gap 5.56 eV, as in HSE06. That is also its band gap.", "The transition across r²SCAN's least direct gap, at Γ, is forbidden or nearly so: its Kane energy 2|p|²/m is under 0.01 eV. The first transition at that point whose mean Kane energy is 1 eV or more lies 1.89 eV higher.", "Direct absorption that is under 1 per μm, but can still matter in a thick piece, begins at the least direct gap of 5.56 eV.", "Some polarisation reaches 1 per μm at 6.20 eV, and at 6.85 eV all of them do, a spread of 0.66 eV. By axis, it is first reached at 6.85 eV along a, 6.54 eV along b and 6.20 eV along c.", "Up to 13 eV, the mean ε₂, smoothed, has peaks of 12 at 8.2 eV, 1.5 at 10.6 eV and 1.8 at 12.1 eV.", "The onsets share the error of HSE06's gap. In our tests on crystals other than halides to which it gave 4 to 6 eV, HSE06 missed 14 measured band gaps by 0.4 eV on average, nearly always too narrow, and 28 edges of absorption by as much, either way."]}, "run_times": {"this_property": ["HSE06 single point with band energies (20 atoms, 30 k-points, bands at 6 k-points): 13 s on 16 vCPUs (AMD EPYC).", "r²SCAN single point with independent-particle optics, 2 runs (20 atoms, 72 k-points): 13 s (1 k-point for the optics, 36 empty bands) and 2.0 min (54 empty bands) on 4 vCPUs (AMD EPYC).", "Together these used 12 vCPU-minutes."]}}